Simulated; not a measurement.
{"formula": "Ba3Au4Al2", "space_group": "C2/m", "property": "plasma frequency and Fermi velocity", "method": {"name": "r²SCAN", "program": "The DFT code and BoltzTraP2 26.3.1", "known_error": "In our tests on 28 metals, its plasma frequencies missed the measured ones by 13% in the median and were mostly too high, most of all in the magnets Fe and FeSn, at 1.7 and 2.6 times the measured."}, "notes": ["BoltzTraP2 interpolated the bands from 1690 irreducible k-points. The sums over the Fermi surface are at 300 K, without spin–orbit coupling. The plasma frequency is Drude's, unscreened. All electrons are taken to have one mean free path λ, which isn't calculated. Correlations that make electrons heavier are left out."], "values": {"plasma_frequency_eV": 2.71, "rms_fermi_velocity_1e5_m_per_s": 4.01, "resistivity_times_mean_free_path_1e-16_ohm_m2": 30.0, "lowest_plasma_frequency_eV": 1.94, "highest_plasma_frequency_eV": 3.24, "resistivity_times_mean_free_path_along_best_axis_1e-16_ohm_m2": 20.7, "resistivity_times_mean_free_path_along_worst_axis_1e-16_ohm_m2": 49.6}, "structure": {"cell": {"a": 12.505, "b": 4.682, "c": 9.35, "beta": 112.97}, "sites": [["Ba", "2a", 0, 0, 0], ["Ba", "4i", 0.3821, 0, 0.3076], ["Au", "4i", 0.1284, 0, 0.4114], ["Au", "4i", 0.2807, 0, 0.9172], ["Al", "4i", 0.3234, 0, 0.66]], "relaxed_in": "r²SCAN", "starting_structure": "a calculated one from the Alexandria database"}, "ground_state": {"method": "r²SCAN", "program": "dft", "energy_above_hull_meV_per_atom": 37, "magnetic_order": "none"}, "notes_on_the_results": {"notes": ["The plasma frequency is 3.24 eV along b, 2.78 at 17° from c and 1.94 at 17° from the normal to the bc plane, with a root mean square of 2.71. On their own k-mesh, these sums have 0.49 states per eV and atom at the Fermi level.", "The resistivity times λ is 20.7 × 10⁻¹⁶ Ω m² along b, 31.7 at 13° from c and 49.6 at 13° from the normal to the bc plane, with a harmonic mean of 30.0."]}, "run_times": {"this_property": ["r²SCAN single point with band energies, 8 runs (9 atoms, 240 k-points): from 12 s (bands at 238 k-points) to 29 s (bands at 845 k-points) on 16 vCPUs (AMD EPYC), summing to 2.7 min.", "BoltzTraP2, band interpolation and Boltzmann transport, 4 runs (9 atoms): from 3 s (5 bands, 86 irreducible k-points) to 12 s (6 bands, 1,690 irreducible k-points) on 4 vCPUs (Intel Xeon), summing to 25 s.", "Together these used 44 vCPU-minutes."]}}